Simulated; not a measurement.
{"series": "Capture at the levels of As_Si–v_C in 4H-SiC", "what_changes": "the charge", "about": "These values are gathered from the members' own records, and the series may have further members that aren't given here. A pair of members is compared in the methods that have both. The methods disagree on it if two put it in opposite orders, each by more than any stated margin, and it's otherwise too close to tell if one is within that margin. Signs are counted likewise. A percentage is null where the mean size is within the margin. Agreement between methods doesn't show that they're right.", "quantities": [{"quantity": "the level above the valence band, in eV", "methods_and_checks": ["DFT, in supercells of 120 to 224 sites, with the screened hybrid HSE06, r²SCAN with 1/ε∞ of exact exchange (DD-r²SCAN), the middle-range hybrid HISS and plain r²SCAN. Each has its own band edges and its own curves, along the line between the two charges' minima. A small v is a vacancy. HSE06's levels passed their lab check, missing 55 measured ones, mostly in Si, Ge and GaN, by 0.13 eV on average (10% of the gap), while HISS's and r²SCAN's failed it. HSE06's differences within a host missed by 0.14 eV, nearly their own mean size, its only three in oxides were about 0.4 eV too shallow, and no gate oxide or silicon nitride was checked."], "members": [{"member": "(+3/+2)", "note": "It lies on the hexagonal site of Si and the quasi-cubic site of C. Its own record has further notes.", "HSE06": 0.76, "DD-r²SCAN": 0.84, "HISS": 1.11, "r²SCAN": 0.31}, {"member": "(+2/+1)", "note": "It lies on the hexagonal site of C and the hexagonal site of Si.", "HSE06": 0.86, "DD-r²SCAN": 1.05, "HISS": 1.2, "r²SCAN": 0.53}, {"member": "(+1/0)", "note": "It lies on the hexagonal site of C and the hexagonal site of Si. Its own record has further notes.", "HSE06": 2.04, "DD-r²SCAN": 2.14, "HISS": 2.35, "r²SCAN": 1.63}, {"member": "(0/-1)", "note": "It lies on the hexagonal site of Si and the quasi-cubic site of C.", "HSE06": 2.4, "DD-r²SCAN": 2.6, "HISS": 2.82, "r²SCAN": 2.03}], "agreement": {"margin": 0.03, "all methods": {"on_each_member's_sign": {"agree": 4, "disagree": 0}, "on_each_pair's_order": {"agree": 6, "disagree": 0}}, "DD-r²SCAN against HSE06": {"on_each_member's_sign": {"agree": 4, "disagree": 0}, "on_each_pair's_order": {"agree": 6, "disagree": 0}, "mean_difference": 0.143, "mean_absolute_difference_as_percent_of_the_mean_size": 9.4, "mean_absolute_difference_in_changes_between_members_as_percent_of_their_mean_size": 7.4}, "HISS against HSE06": {"on_each_member's_sign": {"agree": 4, "disagree": 0}, "on_each_pair's_order": {"agree": 6, "disagree": 0}, "mean_difference": 0.355, "mean_absolute_difference_as_percent_of_the_mean_size": 23.4, "mean_absolute_difference_in_changes_between_members_as_percent_of_their_mean_size": 5.6}, "r²SCAN against HSE06": {"on_each_member's_sign": {"agree": 4, "disagree": 0}, "on_each_pair's_order": {"agree": 6, "disagree": 0}, "mean_difference": -0.39, "mean_absolute_difference_as_percent_of_the_mean_size": 25.7, "mean_absolute_difference_in_changes_between_members_as_percent_of_their_mean_size": 6.6}}}, {"quantity": "the mean of the two charges' relaxation energies, in eV", "methods_and_checks": ["DFT, in supercells of 120 to 224 sites, with the screened hybrid HSE06, r²SCAN with 1/ε∞ of exact exchange (DD-r²SCAN), the middle-range hybrid HISS and plain r²SCAN. Each has its own band edges and its own curves, along the line between the two charges' minima. A small v is a vacancy. These missed their lab check: 20 in HSE06, mostly in GaN, were too large by 0.17 eV on average (53% of their mean), as an offset and not a factor, though changes within a host were good to 28%."], "members": [{"member": "(+3/+2)", "note": "It lies on the hexagonal site of Si and the quasi-cubic site of C. Its own record has further notes.", "HSE06": 0.52, "DD-r²SCAN": 0.53, "HISS": 0.58, "r²SCAN": 0.47}, {"member": "(+2/+1)", "note": "It lies on the hexagonal site of C and the hexagonal site of Si.", "HSE06": 0.45, "DD-r²SCAN": 0.45, "HISS": 0.49, "r²SCAN": 0.41}, {"member": "(+1/0)", "note": "It lies on the hexagonal site of C and the hexagonal site of Si. Its own record has further notes.", "HSE06": 0.57, "DD-r²SCAN": 0.58, "HISS": 0.63, "r²SCAN": 0.54}, {"member": "(0/-1)", "note": "It lies on the hexagonal site of Si and the quasi-cubic site of C.", "HSE06": 0.53, "DD-r²SCAN": 0.57, "HISS": 0.62, "r²SCAN": 0.51}], "agreement": {"margin": 0.03, "all methods": {"on_each_member's_sign": {"agree": 4, "disagree": 0}, "on_each_pair's_order": {"agree": 4, "disagree": 0}}, "DD-r²SCAN against HSE06": {"on_each_member's_sign": {"agree": 4, "disagree": 0}, "on_each_pair's_order": {"agree": 4, "disagree": 0}, "mean_difference": 0.015, "mean_absolute_difference_as_percent_of_the_mean_size": 2.9, "mean_absolute_difference_in_changes_between_members_as_percent_of_their_mean_size": 32.4}, "HISS against HSE06": {"on_each_member's_sign": {"agree": 4, "disagree": 0}, "on_each_pair's_order": {"agree": 4, "disagree": 0}, "mean_difference": 0.0625, "mean_absolute_difference_as_percent_of_the_mean_size": 12.1, "mean_absolute_difference_in_changes_between_members_as_percent_of_their_mean_size": 40.5}, "r²SCAN against HSE06": {"on_each_member's_sign": {"agree": 4, "disagree": 0}, "on_each_pair's_order": {"agree": 4, "disagree": 0}, "mean_difference": -0.035, "mean_absolute_difference_as_percent_of_the_mean_size": 6.8, "mean_absolute_difference_in_changes_between_members_as_percent_of_their_mean_size": 27.0}}}, {"quantity": "the classical barrier to capturing an electron, in eV, where the level is in the gap and the curves give one under 2.5", "methods_and_checks": ["DFT, in supercells of 120 to 224 sites, with the screened hybrid HSE06, r²SCAN with 1/ε∞ of exact exchange (DD-r²SCAN), the middle-range hybrid HISS and plain r²SCAN. Each has its own band edges and its own curves, along the line between the two charges' minima. A small v is a vacancy. These missed their lab check: half of 16 in HSE06 were 0.12 to 2.3 eV where the measured activation energy is under 0.09, so a high one doesn't show that the real capture is slow."], "members": [{"member": "(+3/+2)", "note": "It lies on the hexagonal site of Si and the quasi-cubic site of C. Its own record has further notes. HSE06's is over 2.5."}, {"member": "(+2/+1)", "note": "It lies on the hexagonal site of C and the hexagonal site of Si. HSE06's is over 2.5."}, {"member": "(+1/0)", "note": "It lies on the hexagonal site of C and the hexagonal site of Si. Its own record has further notes. HSE06's and r²SCAN's rest on an extended curve.", "r²SCAN": 0.08}, {"member": "(0/-1)", "note": "It lies on the hexagonal site of Si and the quasi-cubic site of C.", "HSE06": 0.07, "r²SCAN": 0.01}]}, {"quantity": "the classical barrier to capturing a hole, in eV, where the level is in the gap and the curves give one under 2.5", "methods_and_checks": ["DFT, in supercells of 120 to 224 sites, with the screened hybrid HSE06, r²SCAN with 1/ε∞ of exact exchange (DD-r²SCAN), the middle-range hybrid HISS and plain r²SCAN. Each has its own band edges and its own curves, along the line between the two charges' minima. A small v is a vacancy. These missed their lab check: half of 16 in HSE06 were 0.12 to 2.3 eV where the measured activation energy is under 0.09, so a high one doesn't show that the real capture is slow."], "members": [{"member": "(+3/+2)", "note": "It lies on the hexagonal site of Si and the quasi-cubic site of C. Its own record has further notes.", "HSE06": 0.03, "DD-r²SCAN": 0.05, "r²SCAN": 0.01}, {"member": "(+2/+1)", "note": "It lies on the hexagonal site of C and the hexagonal site of Si.", "r²SCAN": 0.01}, {"member": "(+1/0)", "note": "It lies on the hexagonal site of C and the hexagonal site of Si. Its own record has further notes. HSE06's is over 2.5."}, {"member": "(0/-1)", "note": "It lies on the hexagonal site of Si and the quasi-cubic site of C. HSE06's is over 2.5."}]}]}